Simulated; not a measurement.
{"formula": "VRh6Ir2", "space_group": "C2/m", "property": "optical response and colour of a metal", "method": {"name": "r²SCAN", "program": "dft", "known_error": "In our tests on 21 metals, its reflectance near 633 nm missed the measured one by 4 percentage points in the median, but by 19 to 28 in copper, TiN and AuAl₂, and in an earlier test by 38 in VN."}, "notes": ["The spectrum is that of independent particles, without local fields or spin–orbit coupling. The free electrons' damping isn't calculated, but taken as 0.1 eV. The transitions between bands are smeared by 0.1 eV, and their lifetimes, which would smooth peaks and dips, are left out.", "A reflectance is a flat surface's at normal incidence, and the colour is that of its mirror reflection in daylight. They and ε are means over polarisations. The film is free-standing and has that mean ε, and the sunlight is AM1.5G. The sphere is far smaller than the wavelength, and a value for a range is a mean over photon energy.", "The lowest plasmon is taken as the first energy at which ε₁ rises through zero with an ε₂ under 2, or under 5 if that zero is sharp. The strongest peak of energy loss can lie far higher. Over 8 eV ε₁ often grazes zero, so the plasmon can be many eV wide, and another zero could have counted. Its energy hasn't been tested against measurement."], "values": {"unscreened_plasma_energy_of_free_electrons_eV": 5.52, "least_unscreened_plasma_energy_over_polarisations_eV": 4.47, "polarisation_of_plasmon_and_onset": "in the direction in which the crystal conducts best", "lowest_plasmon_eV": 9.7, "interband_onset_eV": null, "reflectance_percent": {"450 nm": 74, "550 nm": 75, "633 nm": 75, "650 nm": 76}, "permittivity_at_633_nm": {"ε1": -24, "ε2": 42}, "interband_ε2": {"0.5 eV": 197, "0.75 eV": 133, "1 eV": 86, "1.25 eV": 71, "1.5 eV": 62, "2 eV": 40, "3 eV": 21, "5 eV": 6.1}, "plasmonic_quality_−ε1/ε2_at_633_nm": 0.57, "colour_CIELAB": {"L*": 89, "a*": 0, "b*": 1, "C*": 1}, "sunlight_absorbed_by_an_opaque_piece_percent": 22, "daylight_through_a_10_nm_film_percent": 8, "width_of_hyperbolic_range_eV": 0.0, "absorption_of_a_small_sphere_in_water_um2_per_um3": {"400 to 700 nm": 6.6, "700 to 1350 nm": 1.8}, "mean_interband_ε2_from_800_to_2500_nm": 102}, "structure": {"cell": {"a": 13.997, "b": 2.699, "c": 6.74, "beta": 103.63}, "sites": [["V", "2a", 0, 0, 0], ["Rh", "4i", 0.0733, 0, 0.6671], ["Rh", "4i", 0.256, 0, 0.3273], ["Rh", "4i", 0.3396, 0, 0.0047], ["Ir", "4i", 0.4089, 0, 0.6763]], "relaxed_in": "r²SCAN", "starting_structure": "a calculated one from the Alexandria database"}, "ground_state": {"method": "r²SCAN", "program": "dft", "energy_above_hull_meV_per_atom": 43, "magnetic_order": "none"}, "notes_on_the_results": {"notes": ["The free electrons' plasma energy is 5.52 eV (7.1 along b, 4.6 at 4° from a and 4.5 nearly perpendicular to the ab plane). The plasmon is given for light polarised in the direction in which the crystal conducts best. With the transitions between bands, the lowest plasmon lies at 9.70 eV, where that polarisation's ε₁ rises through zero and ε₂, with the free electrons' part, is 1.8.", "For light polarised in the direction in which the crystal conducts best, the ε₂ of the transitions between bands is already over 1 at 0.3 eV, the lowest energy that is looked at, so no onset is given. A clear window, in which it stays under 1 just above the plasmon, is looked for only where the plasmon lies under 5 eV.", "At 633 nm, depending on the polarisation, the reflectance runs from 74 to 77%, a contrast of 4 points by the unrounded values.", "The absorption of a small sphere of it in water has no strong, clear peak between 0.5 and 5 eV, but rises to 57 μm² per μm³ by 5 eV. The sphere's plasmon needs ε₁ near −3.5 and a small ε₂."]}, "run_times": {"this_property": ["r²SCAN single point with independent-particle optics (9 atoms, 576 k-points, 144-point k-mesh for the optics, 162 bands, k·p interpolation between the k-points): 1.8 min on 16 vCPUs (Intel Xeon)."]}}